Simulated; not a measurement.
{"title": "Selective deposition: Mo(CO)₆ [hexacarbonylmolybdenum] on a layer of the inhibitor hexyne [3-hexyne] on bare W(110)", "layer": {"each_molecule_binds_by": "hexyne → C₆H₉* + ½ H₂", "molecules_in_the_full_cell": 5, "molecules_per_nm2": 3.4, "note": "The layer is taken as given here, whether or not it would form and last at a process's temperature."}, "notation": "A star marks what is bound to the surface, and an inhibitor's group is written as its formula in square brackets.", "series": [{"series": "Selective deposition: Mo(CO)₆ [hexacarbonylmolybdenum] on a layer of hexyne [3-hexyne] on each surface", "what_changes": "the surface"}, {"series": "Selective deposition: each precursor on a layer of hexyne [3-hexyne] on bare W(110)", "what_changes": "the precursor"}, {"series": "Selective deposition: Mo(CO)₆ [hexacarbonylmolybdenum] on a layer of each inhibitor on bare W(110)", "what_changes": "the inhibitor"}], "method": {"slab": "The slab was cut from the bulk crystal, with 4 atomic layers. The lowest 2 are held at the bulk's places. Its pattern was then repeated in a wider cell. Learned potentials proposed the layer's packing. For this record DFT relaxed all but the 42 held atoms of the slab's 159 (W₈₄C₃₀H₄₅), in a periodic cell of 12.94 by 12.94 Å at 118° (1.48 nm²) that is 30 Å high. Those atoms and that height are the full layer's.", "dft": "Plane-wave PAW DFT, with a cutoff of 540 eV (around which the plane waves fade out), a 2×2 mesh of k-points shifted from Γ by 0.5 and 0.5 of a step, Gaussian smearing of 0.2 eV and a dipole correction. Each gas is one molecule in a box, at the same cutoff. Structures were converged on r²SCAN+rVV10's own forces, to 0.05 eV/Å, or at worst 0.1, unless a doubt says otherwise, by our optimiser, in which a learned potential only chooses the next point. Each energy is then a single point with a search for lower electronic states, magnetic ones included. The values in optB88-vdW and rev-vdW-DF2 are such single points on r²SCAN+rVV10's structures, and not those methods' own minima or saddles.", "search": "The structures were proposed by the potential PET-MAD (PET-MAD-S 1.6, learned from r²SCAN without spin), with D3(BJ) added. For binding, the whole precursor was dropped on the layer from up to 32 starts, and the lowest were briefly annealed with the layer. A reaction's own start counts as bound too, unless the potential's way in to it has a hump that would hinder it. A lower start behind such a hump is noted, or listed as a reaction if it binds by over 1.8 eV. Each search's energies count from the lowest, in DFT, of a few forms of the layer alone, among them any lower one that it had itself made. These reactions were searched, unless a note says otherwise: the sort that is fastest on the clean face and up to two others, at the roomiest places that the layer leaves, and the likeliest of a few sorts of attack on the inhibitor. For each, the precursor was lowered into the layer from up to 32 starts, held with its bonds half made, and annealed. The lowest structures were climbed to saddles, or scanned along those bonds. Where the top was low, the precursor was also drawn back out by stages, to look for a higher point on its way in. DFT then converged the best path's top and its products, but didn't follow the path between them. A saddle has a negative curvature in DFT along the reacting bonds, and may have soft unstable motions besides. Where none was reached, the top is a structure that springs held, without the springs' energy, which can lie above or below the true saddle. Where the way in has a top too, the values are for the one whose free energy at 500 K is estimated to be higher, and each rate takes whichever is higher by its own method and temperature. A second learned potential also annealed some of the best structures, and its structure is used where DFT found that clearly lower. A lower pose or path, or another reaction altogether, may exist.", "states": "All of these are r²SCAN+rVV10's, unless a key names another method. An atom's number is its place in the cell, and a bonded neighbour is any atom within about 1.3 times the sum of the covalent radii, which at a saddle can be a mere contact. Energies count from the surface before the step, with any arriving gas far away. The dipole is the whole cell's, and is positive where its positive end is on top. The room above a site is the mean distance to the inhibitors' nearest heavy atom from points 1.5, 3 and 4.5 Å above it, each counted up to 6 Å. Positions are those of the precursor and the atoms that hold it, with the vacuum along +z.", "rates": "Rates are by transition-state theory, from each named method's energies on r²SCAN+rVV10's structures, with a value for each temperature. The spread is the range of the methods' logarithms. rev-vdW-DF2 and optB88-vdW are close kin, so their agreement shows little. Gases are ideal, with their translation, rigid rotation, symmetry number and spin. Estimated vibrations come from a rule of ours, which turns a gas's rigid motions into soft vibrations and is fitted to calculated ones, so their prefactors are only typical ones. On 919 calculated states, most of them outside that fit, it misses the free energy's thermal part by 12% on average (about 13-fold in a rate at 280 °C), and by far more with bulky ligands, so it's shifted to match a like calculated state where there is one. For a bulky precursor that is bonded or reacting on an insulator's layer, that shift instead comes from fits of ours to how tightly its structure is held, made on about 4,000 calculated states. With each face left out in turn, they miss those states' thermal part by 5% on average (about threefold in a rate at 250 °C). They're less sure in the most crowded states, and at a top that is no saddle. On a conductor's layer the same fits are used, and are less sure, since they were made on insulators. They're corrected there by half of their mean miss on the clean face, for that precursor or else for others. Every site is taken to cover 0.2 nm², to match the calculated one, to ignore its neighbours and to trap each molecule that strikes it while it's empty. Desorption follows from that by detailed balance. “At once” marks a constant over kT/h, about 10¹³ s⁻¹, where this theory fails and no spread is given. A reaction's rate is how fast an unreacted site is converted for good, if that were its only reaction. A product can fall back until its by-product leaves, or until a further step uses it up, which is assumed to take a second. Only the time that a site spends unreacted is counted, so a rate can exceed that step's. The rate includes the wait for a molecule, so it can't exceed the collisions, and methods that all reach that limit may still differ on the barrier. Tunnelling, other conformers and a weakly bound molecule's free gliding are left out, so the spread isn't the whole error. These are single steps on an ideal face, and not rates of growth."}, "known_errors": ["A second check judged r²SCAN+rVV10's mean errors by pass marks that we fixed beforehand. Its measurements are mostly of small molecules, and its desorptions mostly of weakly bound ones, near 200 K. The 55 free-energy barriers to desorption from metals were 22% off, mostly too high, which passes, but is no better than guessing one value for all (rev-vdW-DF2 was 30% off, mostly too low, and misses). Without Au and Ag r²SCAN+rVV10's error is 32%, which would miss. The 31 on bare oxides and graphite were 18% off, which passes (rev-vdW-DF2 was 29% off, and misses). The 20 prefactors of desorption were 1.5 decades off, mostly too high, which only just passes, but is no better than guessing one value for all. The 16 free-energy barriers to a first reaction on metals were 26% off, mostly too low, which misses (rev-vdW-DF2 was 26% off, mostly too low, and misses). The 14 free-energy barriers to a layer's decomposition on metals were 51% off, mostly too high, which misses, and is no better than guessing one value for all (rev-vdW-DF2 was 50% off, and misses). The worst was four times too high, in a perfect layer that left its fragments no free site, and 3 more layers gave no value. The 10 chances that a precursor reacts at a collision were 4.2 decades off, too high in 8, which misses, and is no better than guessing one value for all (rev-vdW-DF2 was 4.0 decades off, too high in 8, and misses). About half of those references are our estimates from the dose that saturates a face, whereas the calculation is for its best site. The 12 chances that H₂ or CH₄ reacts at a collision with a metal were 1.6 decades off, too high in 12, which passes (rev-vdW-DF2 was 1.0 decades off, too high in 10, and passes). The 43 full layers' densities were 27% off, which misses. On metals the outcome was right for 42 of 43 molecules that react on heating, and 18 of 27 that leave whole, which misses. Another 5 of its slowest cases hadn't ended. No rate was checked for a precursor of Mo, Ru or Hf, on a native oxide, or for any precursor on a layer.", "The layer is one packing in a small periodic cell, on an ideal slab, and a missing molecule repeats in every cell. A real layer has a range of gaps, and boundaries and dirt, and can spread aside to make room. A co-reactant can also change it, as by hydrolysing a silane's remaining ligands. So these numbers don't say whether a real film grows. No barrier in a layer has been checked against a measurement.", "Forty cases on layers were searched again, from another seed and with twice the effort. In r²SCAN+rVV10, 76 bound states moved by 0.06 eV on average (5% of the binding), and three were lower by 0.2 to 0.9 eV. 126 reactions' tops moved by 0.15 eV (13% of their mean distance from the gas's level): 12 were lower by 0.2 to 1.3 eV, and 14 higher by 0.2 to 1.0. Both searches share their potentials and their rules for sites, and can miss the same path.", "Outside the rates, energies are electronic ones, extrapolated to no smearing, with no zero-point, thermal or entropy terms and no spin–orbit coupling. They hold for this slab and coverage, and the slab's size wasn't varied for this case.", "These are calculated steps on ideal slabs, and no forecast of whether or where a film grows, even where the methods agree. A rule that we built on such steps called 22 of 50 published cases of selective deposition rightly (44%), where always saying “no selectivity” gets 25."], "on_the_layer_with_one_molecule_missing": {"the_layer_alone": {"room_above_the_roomiest_site_Å": 3.5, "work_function_eV": 3.66, "dipole_e_Å": 1.14}, "binding": {"doubts": ["Some of these results are doubtful; see the notes after them."], "value": {"quantity": "adsorption energy of the whole precursor, which is negative where it binds", "eV": {"r²SCAN+rVV10": -4.04, "optB88-vdW": -3.16, "rev-vdW-DF2": -3.39}, "agreement": "The slab's 3 methods with dispersion agree on the sign, and span 0.88 eV, or 22% of r²SCAN+rVV10's value."}, "held_by": "bonding of its C to the face's W, bonding of its O to the face's W and bonding of its Mo to the face's W", "shortest_distances_Å": {"its C to the face's W": 2.02}, "height_of_its_Mo_above_the_undisturbed_layer's_highest_heavy_atom_Å": -1.6, "bader_charge_of_the_bound_molecule_e": -3.73, "notes_on_the_results": {"doubts": ["It counts as whole here, but has taken so much charge from the surface that it has all but reacted."]}}, "reactions": [{"sort": "scission of its Mo–CO bond", "equation": "Mo(CO)₆ → Mo(CO)₅* + CO*", "outcome": "Its products didn't keep their bonds as DFT relaxed them."}], "not_searched": ["No further reaction was searched, since in the learned potential the precursor reacts freely with the face itself."], "note_on_the_rates": "The bound precursor hardly leaves at these temperatures, so its metal is taken up however slowly it then reacts.", "rates": {"celsius": [150, 250, 350], "gas_pressure_Pa": 10, "log10_collisions_with_a_site_per_second": [4.2, 4.2, 4.1], "the_whole_molecule": {"vibrations": "estimated", "entropy_of_adsorption_J_per_mol_K_at_250_C_and_1_bar": -254, "desorption": {"log10_prefactor_per_second_at_250_C": 21.2, "arrhenius_activation_energy_eV_at_250_C": {"r²SCAN+rVV10": 3.98, "rev-vdW-DF2": 3.33, "optB88-vdW": 3.11}, "log10_rate_constant_per_second": {"r²SCAN+rVV10": [-26.2, -17.1, -11.0], "rev-vdW-DF2": [-18.5, -10.9, -5.8], "optB88-vdW": [-15.8, -8.7, -3.9], "spread": [10.4, 8.4, 7.1]}}, "log10_share_of_sites_taken_if_it_did_not_react": {"r²SCAN+rVV10": [0.0, 0.0, 0.0], "rev-vdW-DF2": [0.0, 0.0, 0.0], "optB88-vdW": [0.0, 0.0, 0.0], "spread": [0.0, 0.0, 0.0]}}}, "notes_on_the_results": {"doubts": ["No reaction with lasting products was found, which doesn't show that there is none."]}}, "run_times": ["annealing of the layer with the learned potential PET-MAD and D3(BJ), 2 runs (144 to 159 atoms): 554 to 580 s each on 16 vCPUs (AMD EPYC).", "search for the precursor's poses on the layer with the learned potential PET-MAD and D3(BJ), 2 runs (157 to 172 atoms): 504 to 801 s each on 16 vCPUs (AMD EPYC).", "search for the precursor's reaction in the layer with the learned potential PET-MAD and D3(BJ), 2 runs (157 to 172 atoms): 2,305 to 2,738 s each on 16 vCPUs (AMD EPYC).", "r²SCAN+rVV10 relaxation of a molecule in the DFT code, with the learned potential PET-MAD choosing the steps (13 atoms): 85 s on 8 vCPUs (AMD EPYC).", "r²SCAN+rVV10 single point of a molecule in the DFT code, with a search for lower electronic states (13 atoms): 46 s on 8 vCPUs (AMD EPYC).", "r²SCAN+rVV10 relaxation, with the learned potential PET-MAD choosing the steps, 9 runs (144 to 172 atoms): 57 to 1,655 s each on 16 vCPUs (AMD EPYC, Intel Xeon).", "anneals by molecular dynamics, and relaxations with a learned potential, and not DFT, 4 runs (157 to 172 atoms): 135 to 228 s each on one shared H100.", "r²SCAN+rVV10 single point, with a search for lower electronic states, 6 runs (144 to 172 atoms): 1,249 to 6,528 s each on 16 vCPUs (AMD EPYC, Intel Xeon).", "r²SCAN+rVV10 search for a saddle in the DFT code, with the learned potential PET-MAD choosing the steps (172 atoms): 11,086 s on 16 vCPUs (Intel Xeon).", "rev-vdW-DF2 single point, with a search for lower electronic states, 6 runs (144 to 172 atoms): 560 to 1,665 s each on 16 vCPUs (AMD EPYC, Intel Xeon).", "optB88-vdW single point, with a search for lower electronic states, 6 runs (144 to 172 atoms): 488 to 2,591 s each on 16 vCPUs (AMD EPYC, Intel Xeon).", "rev-vdW-DF2 single point of a molecule in the DFT code, with a search for lower electronic states (13 atoms): 25 s on 8 vCPUs (AMD EPYC).", "optB88-vdW single point of a molecule in the DFT code, with a search for lower electronic states (13 atoms): 25 s on 8 vCPUs (AMD EPYC)."]}